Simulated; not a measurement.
{"formula": "C14H13CuN5O2", "space_group": "P-1", "property": "electric field gradients and quadrupole couplings", "method": {"name": "r²SCAN+rVV10", "program": "dft", "known_error": "In our tests on 74 crystals, none a known magnet or with a U, 83 quadrupole couplings lay typically 10% from the measured ones, but small ones can be far off, and in four salts with nearly degenerate d orbitals Fe's Mössbauer splittings were mostly 1.6 to 3 times too large."}, "notes": ["The gradients are for atoms at rest. Vzz is the tensor's principal value of largest size. A coupling is the size of eQVzz/h, for the isotope's tabulated quadrupole moment Q (Stone, IAEA, INDC(NDS)-0833, 2021). A site's number counts its element's sites in the structure's order.", "The gradients are those of the magnetic state, whose order, uneven filling of the orbitals or slight distortion can give a site a gradient or an asymmetry that the structure's symmetry forbids. Where it makes a site's atoms differ, the largest is given. An NQR line leaves out the hyperfine field of that order, which would split it.", "Our tests had no ²H, and no ¹⁴N in a molecule. Where water or a CH₃, NH₃ or NH₄ group turns, a measured coupling is an average, and can be far smaller.", "The remaining notes are on the crystal's structure and ground state.", "r²SCAN makes azides too stable beside N₂. So an azide can seem stable though the real one would release energy by giving off N₂.", "r²SCAN binds monovalent Cu in oxides too weakly against divalent Cu and the metal, by about 0.1 eV for each Cu atom in our test against measurement. So it makes Cu₂O unstable against CuO and Cu, though the real one is stable.", "Without a U, the gap in r²SCAN+rVV10 of a compound with moments on an open d shell can be several times too narrow.", "r²SCAN+rVV10 can choose the wrong magnetic order, or give one to a crystal that really has none."], "caution": "Some of these results are doubtful; see the notes after them.", "structure": {"cell": {"a": 6.484, "b": 10.05, "c": 10.422, "alpha": 88.07, "beta": 82.42, "gamma": 75.69}, "sites": [["Cu", "2i", 0.2097, 0.0113, 0.1434], ["C", "2i", 0.1053, 0.5159, 0.8164], ["C", "2i", 0.2015, 0.271, 0.8183], ["C", "2i", 0.2098, 0.8527, 0.3929], ["C", "2i", 0.2251, 0.1482, 0.8952], ["C", "2i", 0.236, 0.7343, 0.4672], ["C", "2i", 0.2371, 0.2647, 0.6848], ["C", "2i", 0.2812, 0.0215, 0.8259], ["C", "2i", 0.2929, 0.6082, 0.4047], ["C", "2i", 0.2956, 0.7276, 0.2028], ["C", "2i", 0.295, 0.1384, 0.6196], ["C", "2i", 0.3059, 0.8919, 0.8894], ["C", "2i", 0.3153, 0.0189, 0.689], ["C", "2i", 0.3234, 0.6049, 0.2707], ["C", "2i", 0.3255, 0.7308, 0.0583], ["O", "2i", 0.1412, 0.3898, 0.8875], ["O", "2i", 0.1927, 0.1594, 0.0204], ["N", "2i", 0.1194, 0.1432, 0.285], ["N", "2i", 0.2243, 0.2218, 0.301], ["N", "2i", 0.2391, 0.8494, 0.2632], ["N", "2i", 0.2859, 0.8719, 0.0128], ["N", "2i", 0.3218, 0.299, 0.3229], ["H", "2i", -0.0036, 0.5165, 0.7449], ["H", "2i", 0.0306, 0.5965, 0.887], ["H", "2i", 0.164, 0.9543, 0.4354], ["H", "2i", 0.2079, 0.7428, 0.5716], ["H", "2i", 0.2205, 0.3582, 0.6284], ["H", "2i", 0.2146, 0.6785, 0.0223], ["H", "2i", 0.257, 0.5326, 0.7675], ["H", "2i", 0.3127, 0.5124, 0.4582], ["H", "2i", 0.3232, 0.1374, 0.515], ["H", "2i", 0.3484, 0.8023, 0.8256], ["H", "2i", 0.3589, 0.9199, 0.6413], ["H", "2i", 0.3648, 0.5081, 0.2195], ["H", "2i", 0.4901, 0.6751, 0.0223]], "relaxed_in": "r²SCAN+rVV10", "starting_structure": "a measured one from the Crystallography Open Database"}, "values": {"sites": {"Cu": {"Vzz_1e21_V_per_m2": 2.71, "asymmetry": 0.39, "Vzz_axis": "along its bonds to N and O", "isotope": "63Cu", "quadrupole_coupling_size_MHz": 14.4, "highest_NQR_line_MHz": 7.38}, "C1": {"Vzz_1e21_V_per_m2": 4.7, "asymmetry": 0.16}, "C2": {"Vzz_1e21_V_per_m2": -2.93, "asymmetry": 0.59}, "C3": {"Vzz_1e21_V_per_m2": 3.17, "asymmetry": 0.92}, "C4": {"Vzz_1e21_V_per_m2": -2.41, "asymmetry": 0.77}, "C5": {"Vzz_1e21_V_per_m2": 2.9, "asymmetry": 0.08}, "C6": {"Vzz_1e21_V_per_m2": 2.29, "asymmetry": 0.2}, "C7": {"Vzz_1e21_V_per_m2": 1.32, "asymmetry": 0.74}, "C8": {"Vzz_1e21_V_per_m2": 3.91, "asymmetry": 0.06}, "C9": {"Vzz_1e21_V_per_m2": 2.84, "asymmetry": 0.82}, "C10": {"Vzz_1e21_V_per_m2": 2.32, "asymmetry": 0.31}, "C11": {"Vzz_1e21_V_per_m2": 3.88, "asymmetry": 0.32}, "C12": {"Vzz_1e21_V_per_m2": 2.57, "asymmetry": 0.44}, "C13": {"Vzz_1e21_V_per_m2": 2.59, "asymmetry": 0.12}, "C14": {"Vzz_1e21_V_per_m2": 2.44, "asymmetry": 0.33}, "O1": {"Vzz_1e21_V_per_m2": 17.4, "asymmetry": 0.66, "isotope": "17O", "quadrupole_coupling_size_MHz": 10.8, "highest_NQR_line_MHz": 3.01}, "O2": {"Vzz_1e21_V_per_m2": 12.2, "asymmetry": 0.55, "isotope": "17O", "quadrupole_coupling_size_MHz": 7.57, "highest_NQR_line_MHz": 2.16}, "N1": {"Vzz_1e21_V_per_m2": 5.82, "asymmetry": 0.35, "isotope": "14N", "quadrupole_coupling_size_MHz": 2.87, "highest_NQR_line_MHz": 2.41}, "N2": {"Vzz_1e21_V_per_m2": -1.08, "asymmetry": 0.51, "isotope": "14N", "quadrupole_coupling_size_MHz": 0.535, "highest_NQR_line_MHz": 0.469}, "N3": {"Vzz_1e21_V_per_m2": -5.5, "asymmetry": 0.01, "isotope": "14N", "quadrupole_coupling_size_MHz": 2.72, "highest_NQR_line_MHz": 2.05}, "N4": {"Vzz_1e21_V_per_m2": -3.93, "asymmetry": 0.95, "isotope": "14N", "quadrupole_coupling_size_MHz": 1.94, "highest_NQR_line_MHz": 1.92}, "N5": {"Vzz_1e21_V_per_m2": -2.91, "asymmetry": 0.41, "isotope": "14N", "quadrupole_coupling_size_MHz": 1.44, "highest_NQR_line_MHz": 1.23}, "H1": {"Vzz_1e21_V_per_m2": 2.68, "asymmetry": 0.08, "isotope": "2H", "quadrupole_coupling_size_MHz": 0.185, "highest_NQR_line_MHz": 0.143}, "H2": {"Vzz_1e21_V_per_m2": 2.66, "asymmetry": 0.07, "isotope": "2H", "quadrupole_coupling_size_MHz": 0.184, "highest_NQR_line_MHz": 0.141}, "H3": {"Vzz_1e21_V_per_m2": 2.79, "asymmetry": 0.05, "isotope": "2H", "quadrupole_coupling_size_MHz": 0.193, "highest_NQR_line_MHz": 0.147}, "H4": {"Vzz_1e21_V_per_m2": 2.84, "asymmetry": 0.07, "isotope": "2H", "quadrupole_coupling_size_MHz": 0.197, "highest_NQR_line_MHz": 0.151}, "H5": {"Vzz_1e21_V_per_m2": 2.95, "asymmetry": 0.07, "isotope": "2H", "quadrupole_coupling_size_MHz": 0.204, "highest_NQR_line_MHz": 0.157}, "H6": {"Vzz_1e21_V_per_m2": 2.6, "asymmetry": 0.06, "isotope": "2H", "quadrupole_coupling_size_MHz": 0.18, "highest_NQR_line_MHz": 0.138}, "H7": {"Vzz_1e21_V_per_m2": 2.7, "asymmetry": 0.08, "isotope": "2H", "quadrupole_coupling_size_MHz": 0.186, "highest_NQR_line_MHz": 0.144}, "H8": {"Vzz_1e21_V_per_m2": 2.86, "asymmetry": 0.03, "isotope": "2H", "quadrupole_coupling_size_MHz": 0.197, "highest_NQR_line_MHz": 0.149}, "H9": {"Vzz_1e21_V_per_m2": 2.94, "asymmetry": 0.07, "isotope": "2H", "quadrupole_coupling_size_MHz": 0.203, "highest_NQR_line_MHz": 0.156}, "H10": {"Vzz_1e21_V_per_m2": 2.6, "asymmetry": 0.09, "isotope": "2H", "quadrupole_coupling_size_MHz": 0.179, "highest_NQR_line_MHz": 0.139}, "H11": {"Vzz_1e21_V_per_m2": 2.86, "asymmetry": 0.08, "isotope": "2H", "quadrupole_coupling_size_MHz": 0.197, "highest_NQR_line_MHz": 0.152}, "H12": {"Vzz_1e21_V_per_m2": 2.84, "asymmetry": 0.04, "isotope": "2H", "quadrupole_coupling_size_MHz": 0.196, "highest_NQR_line_MHz": 0.149}, "H13": {"Vzz_1e21_V_per_m2": 2.58, "asymmetry": 0.06, "isotope": "2H", "quadrupole_coupling_size_MHz": 0.178, "highest_NQR_line_MHz": 0.137}}}, "ground_state": {"method": "r²SCAN+rVV10", "program": "dft", "energy_above_hull_meV_per_atom": 284, "magnetic_order": "antiferromagnetic"}, "notes_on_the_results": {"notes": ["By Löwdin's projections, Cu's d orbitals hold 9.33 electrons, and dxy + dx²−y² − (dxz + dyz)/2 − dz² is +0.25, with z along the axis of Vzz. These counts move charge from anions to cations, so they compare only between sites with like neighbours, and to about 0.03 electron. A positive imbalance makes Vzz more positive, but uneven p orbitals, which aren't counted, often outweigh it.", "Where the asymmetry is near 1, Vzz's sign and axis say little.", "The remaining notes are on the crystal's structure and ground state.", "Its volume ends 7% smaller than in the measured structure from which it began. The calculation leaves out thermal and zero-point expansion."]}, "run_times": {"this_property": ["r²SCAN+rVV10 single point with electric field gradients (70 atoms, 60 k-points, spin-polarised): 5.6 min on 16 vCPUs (Intel Xeon).", "r²SCAN+rVV10 single point (70 atoms, 60 k-points, spin-polarised): 3.0 min on 16 vCPUs (AMD EPYC).", "Together these used 2.3 vCPU-hours."]}}